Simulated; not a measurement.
{"formula": "Sc2S3", "space_group": "P-1", "property": "point defect", "of": {"defect": "Zn on Sc's site", "site": ["Sc", "2i", 0.3324, 0.3327, 0]}, "method": {"name": "HSE06 supercell at one k-point, with the atoms held where r²SCAN left them after a search in PBEsol, and corrected for its size", "program": "VASP 6.6.1, with our DFT code for the band gap and the permittivities, and pydefect 0.10.1 for the correction"}, "notes": ["This Zn has no valence electron left to give once the defect's charge is −1, so at +1 the further holes are on the host's atoms. Only the nearest neighbours are listed, so longer bonds may be left out.", "The remaining notes are on the crystal's structure and ground state.", "The gap in r²SCAN is typically 20 to 30% too narrow, by our tests."], "caution": "The crystal's structure or ground state is in some doubt; see the notes after the results.", "values": {"host_band_gap_eV": 2.23, "stable_charges": [1, -1], "transition_levels": [{"charges": "+1/-1", "above_valence_band_eV": 0.36, "below_conduction_band_eV": 1.87}]}, "structure": {"cell": {"a": 6.41, "b": 6.409, "c": 12.266, "alpha": 79.98, "beta": 85.02, "gamma": 60.04}, "sites": [["Sc", "1a", 0, 0, 0], ["Sc", "1g", 0, 0.5, 0.5], ["Sc", "2i", 0.3324, 0.3327, 0], ["Sc", "2i", 0.3329, 0.8409, 0.4778], ["Sc", "2i", 0.3349, 0.7474, 0.7531], ["S", "2i", 0.0086, 0.7069, 0.8806], ["S", "2i", 0.0258, 0.1134, 0.6186], ["S", "2i", 0.3214, 0.4858, 0.6185], ["S", "2i", 0.3335, 0.0309, 0.8806], ["S", "2i", 0.343, 0.6171, 0.1213], ["S", "2i", 0.3467, 0.218, 0.3815]], "relaxed_in": "r²SCAN", "starting_structure": "a guess, made by putting other elements into another crystal's structure, and relaxing or resizing it with learned potentials"}, "ground_state": {"method": "r²SCAN", "program": "our DFT code", "energy_above_hull_meV_per_atom": 12, "magnetic_order": "none"}, "notes_on_the_results": {"notes": ["Charges from +1 to −1 were calculated, in a supercell of 60 atoms whose images lie 11.1 Å apart. There, at one mean-value k-point, away from Γ, VASP relaxed twelve defect structures with PBEsol, and then, with r²SCAN, the best at each charge that the defect held. A relaxation stops, often at its first step in the second functional, once it is predicted to gain under 4 meV more in the first or 8 meV in the second, and that gain is counted. One that runs out of steps may have up to 50 meV left. The size correction (after Kumagai and Oba) uses a static permittivity of 19 to 20 by axis. Of three sites it is on the one that is lowest at a charge of −1, by 0.00 and 0.15 eV in PBEsol. Its other charges were started only there, and on another site its levels may differ. Of the five sites that Sc has, only three were calculated.", "VASP then ran HSE06 on three of the defect's structures and on the perfect cell, with the atoms held. Those are the states that were stable in r²SCAN or might become so, and the hybrid hasn't tested any other charge. The valence-band top is the perfect cell's highest level, moved by r²SCAN's step from its k-point to the true top, and the gap of 2.2 eV is HSE06's by our DFT code.", "As the Fermi level rises through the gap, the defect's charge goes from +1 to −1. (+1/−1) lies 0.36 eV above the valence-band top and 1.87 eV below the conduction-band bottom. It takes more than one electron at once (negative U), and there the charge 0 lies 0.34 eV higher by a hydrogen-like estimate.", "Counting from the valence-band top, the study from r²SCAN's energies, in the same gap, has (+1/−1) at 0.24 eV.", "At a charge of −1, it has 4 S at 2.39 Å, where Sc had 6 S at 2.56 to 2.62 Å (of which 2 S are now 3.12 Å away), and lies 0.5 Å off the site. At a charge of +1, it has 4 S at 2.27 to 2.37 Å, where Sc had 6 S at 2.56 to 2.62 Å (of which 2 S are now 3.13 to 3.75 Å away), and lies 1.1 Å off the site, and one S atom has moved 1.1 Å towards the defect's site, and two S have formed a bond of 2.12 Å.", "The remaining notes are on the crystal's structure and ground state.", "The crystal lies 12 meV per atom above another structure of this formula, one from the Materials Project in space group Fddd."], "on_the_method": {"known_error": "Only two deep acceptors' levels were checked, which were 0.06 and 0.13 eV deeper than measured."}}, "run_times": {"this_property": ["Our DFT code, r²SCAN single point (20 atoms, 24 k-points): 12 s on 4 vCPUs (AMD EPYC).", "Our DFT code, HSE06 single point with band energies (20 atoms, 30 k-points, bands at 5 k-points): 3.9 min on 32 vCPUs (AMD EPYC).", "Our DFT code, r²SCAN single point with band energies (20 atoms, 60 k-points, bands at 4 k-points): 14 s on 16 vCPUs (AMD EPYC).", "Our DFT code, r²SCAN DFPT Γ-point phonons, permittivity and Born charges with their ground state (20 atoms, 40 k-points, further k-points of its own for the field's response): 1.8 min on 16 vCPUs (AMD EPYC).", "pydefect, finite-size charge corrections, 21 runs: 2 to 5 s each on 4 vCPUs, summing to 59 s.", "Its runs, timed or not, include those on the perfect crystal, and the semilocal search for the defect's structures."]}}